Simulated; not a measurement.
{"formula": "As4S4", "space_group": "C2/c", "property": "lattice thermal conductivity", "of": {"temperature_K": 600}, "method": {"name": "the phonons' Boltzmann equation with three-phonon, four-phonon and isotope scattering, and wave-like tunnelling between branches, on forces from r²SCAN+rVV10", "program": "The DFT code, phono3py 4.13 and FourPhonon 1.3, with our own scripts for the force constants", "known_error": "In our tests near 300 K, some in PBEsol, crystals that were too anharmonic for this method or had imaginary modes came out at 0.3 to 4 times the measured value."}, "notes": ["An element's sites are numbered in the order in which the structure lists them.", "Wavevectors q are in the reciprocal axes of the conventional cell."], "caution": "Some of these results are doubtful; see the notes after them.", "values": {"conductivity_W_per_m_K": null}, "structure": {"cell": {"a": 9.956, "b": 9.287, "c": 8.893, "beta": 102.72}, "sites": [["As", "8f", 0.0027, 0.2048, 0.4462], ["As", "8f", 0.1622, 0.4038, 0.3735], ["S", "4e", 0, 0.0528, 0.25], ["S", "4e", 0, 0.5564, 0.25], ["S", "8f", 0.2015, 0.3047, 0.1587]], "relaxed_in": "r²SCAN+rVV10", "starting_structure": "a measured one from the Crystallography Open Database"}, "ground_state": {"method": "r²SCAN+rVV10", "program": "dft", "energy_above_hull_meV_per_atom": 0, "magnetic_order": "none"}, "notes_on_the_results": {"notes": ["The conductivity isn't settled, since at 600 K the calculated widths of its phonons are on average 10.2% of their frequencies, and we trust this perturbation theory only up to 8%. Without four-phonon scattering, whose calculated rates are unsure once they are so high, the mean width would be 3.7%. The fitted force constants give no imaginary phonon.", "Much of the heat would pass by tunnelling between modes, which this method overestimates in a crystal of weakly bound layers, chains or molecules. The solution itself came to 0.28 W/(m K), as a mean over directions. That and the figures below may be far off, and count as no values. In our tests, crystals that were too anharmonic mostly came out at 0.4 to 0.9 times their measured conductivities, but CuI at 4 times. The force constants were fitted to the forces in 86 randomly displaced supercells, with Born charges found by perturbation theory with r²SCAN.", "By direction, the solution came to 0.26 W/(m K) along a, 0.27 along b and 0.31 along c, and its principal values are 0.24, 0.27 and 0.32. The lowest lies 16° from the normal to b and c. The lowest isn't settled, since much of it is tunnelling between modes, which this method overestimates across weakly bound layers or chains. The middle principal value, 0.27, may be too high, since 70% of it is tunnelling between modes, which this method overestimates across weakly bound chains or molecules.", "The heat capacity is 1.61 MJ/(m³ K). In displacements as large as classical thermal motion's, the cubic forces are 20% of the harmonic ones. The strongest bonds set that figure, which says little of a loosely held atom. Over all the modes, most of which carry little heat, the phonons' widths are on average 10.2% of their frequencies, and would be 3.7% without four-phonon scattering. Four-phonon collisions make 43% of the scattering of those that carry the heat.", "Half of the heat is carried by phonons below 27 cm⁻¹, and nine tenths below 145, in a spectrum that reaches 380 and whose widest gap runs from 231 to 317. Half is carried by free paths of over 1.3 nm, in modes that hold 1.8% of the heat capacity. Half is carried by phonons that are faster than 1.3 km/s, and half by those that live longer than 1.2 ps. These medians follow whichever modes still carry the heat, so more scattering can raise them.", "By frequency, in steps of 25 cm⁻¹ from zero, the shares of the heat are 43, 37, 7, 0, 1, 3, 1, 1 and 5%, with 1% above 225. By branch, counted from the lowest at each wavevector, the first 6 carry 18, 20, 14, 18, 3 and 3%, and the other 42 together 24%.", "These are the 8 modes with the largest shares of the heat on this mesh of 490 wavevectors, each with its number of equivalent wavevectors, its frequency, speed and lifetime, and their joint share: branch 4 at q = (0, 1/7, 1/7), ×4, 22 cm⁻¹, 2.7 km/s, 3.3 ps, 3.2%; branch 4 at q = (1/5, 0, −1/7), ×2, 20 cm⁻¹, 2.4 km/s, 3.8 ps, 1.9%; branch 1 at q = (0, 0, 1/7), ×2, 10 cm⁻¹, 2.1 km/s, 5.3 ps, 1.8%; branch 2 at q = (1/5, 0, 0), ×2, 11 cm⁻¹, 1.8 km/s, 5.2 ps, 1.6%; branch 4 at q = (1/5, 0, 0), ×2, 18 cm⁻¹, 2.6 km/s, 2.3 ps, 1.5%; branch 4 at q = (1/5, 1/7, −1/7), ×4, 25 cm⁻¹, 2.5 km/s, 1.5 ps, 1.3%; branch 2 at q = (1/5, 0, −1/7), ×2, 11 cm⁻¹, 1.8 km/s, 3.8 ps, 1.1%; branch 3 at q = (0, 1/7, 0), ×2, 11 cm⁻¹, 2.1 km/s, 3.4 ps, 1.1%. The modes nearest Γ also stand for the longer waves that the mesh misses, so their shares, and those of the lowest frequencies, depend on the mesh. The four-phonon rates are sampled at random, so the lifetime and share of a mode that is scattered mostly that way can be far off.", "It would be 39% higher without four-phonon scattering, the same with one isotope of each element, and the same by relaxation times, which treat every collision as resisting the flow. Tunnelling between modes gives 66% of it, or 0.18 W/(m K), which is left out of the shares of the heat above. Our own correction for the longest sound waves, which phono3py's mesh samples poorly, gives 3% of the conductivity. In grains of 100 nm, whose walls scatter every phonon, it is 0.27 W/(m K), or 96% as much. That includes 0.18 W/(m K) of tunnelling, which was calculated again with the walls' scattering added to the modes' widths. Of the heat in those grains, tunnelling aside, half is carried below 28 cm⁻¹ and nine tenths below 146, and the lowest three branches carry 52%. Tunnelling isn't calculated again for the mean values without four-phonon scattering and with one isotope of each element, but is held at 0.18 W/(m K).", "By the fitted force constants, the lowest optical mode at Γ is 11 cm⁻¹, with 57% of its kinetic energy on S (28% on S3 and 17% on S2) and 43% on As (26% on As1 and 16% on As2); and the lowest mode of the waves that double the cell, at the zone-boundary point q = (1, 0, 0), is 15 cm⁻¹, with 63% of its kinetic energy on As (32% on As1 and 31% on As2) and 37% on S (19% on S2 and 12% on S3). Under 40 cm⁻¹ the fit can be off by tens of cm⁻¹, and can hide a weak instability. A mode can be low because its atoms are heavy, so these shares needn't show which atom is held most loosely.", "At 600 K its phonons are strongly damped. Heat then also shifts their frequencies, which is left out, and can change the value by a third or more.", "In its harmonic spectrum, by frozen waves, a mode at Γ or on the zone's boundary is too soft, beside the calculation's noise, to be sure of its frequency or that it's real.", "The remaining notes are on the crystal's structure and ground state.", "In our tests on crystals of molecules, so narrow a gap in r²SCAN+rVV10 was typically 25 to 40% narrower than HSE06's, which may itself be too narrow."]}, "run_times": {"this_property": ["Drawing of randomly displaced supercells: 2 s on 4 vCPUs (AMD EPYC).", "r²SCAN+rVV10 single point, 90 runs: from 7 s (48 atoms, 2×2×2 k-mesh) to 76 s (80 atoms, 12 k-points) on 16 vCPUs, summing to 30 min.", "r²SCAN DFPT permittivity and Born charges with their ground state (16 atoms, 45 k-points, further k-points of its own for the field's response): 57 s on 4 vCPUs (AMD EPYC 9R45).", "phono3py and FourPhonon, phonon Boltzmann transport with three-phonon scattering and randomly sampled four-phonon processes, after a fit of force constants to given forces (16 atoms, 490 three-phonon q-points): 6.6 min on 16 vCPUs (AMD EPYC).", "Together these used 9.8 vCPU-hours."]}}